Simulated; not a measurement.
{"formula": "CaAu4Ge", "space_group": "Pmma", "property": "optical response and colour of a metal", "method": {"name": "r²SCAN", "program": "dft", "known_error": "In our tests on 21 metals, its reflectance near 633 nm missed the measured one by 4 percentage points in the median, but by 19 to 28 in copper, TiN and AuAl₂, and in an earlier test by 38 in VN."}, "notes": ["The spectrum is that of independent particles, without local fields or spin–orbit coupling. The free electrons' damping isn't calculated, but taken as 0.1 eV. The transitions between bands are smeared by 0.1 eV, and their lifetimes, which would smooth peaks and dips, are left out.", "A reflectance is a flat surface's at normal incidence, and the colour is that of its mirror reflection in daylight. They and ε are means over polarisations. The film is free-standing and has that mean ε, and the sunlight is AM1.5G. The sphere is far smaller than the wavelength, and a value for a range is a mean over photon energy.", "r²SCAN puts the filled d bands of Au too high, so any transitions from them begin too low, in a true metal by some tenths of an eV.", "The lowest plasmon is taken as the first energy at which ε₁ rises through zero with an ε₂ under 2, or under 5 if that zero is sharp. The strongest peak of energy loss can lie far higher. Over 8 eV ε₁ often grazes zero, so the plasmon can be many eV wide, and another zero could have counted. Its energy hasn't been tested against measurement."], "values": {"unscreened_plasma_energy_of_free_electrons_eV": 4.28, "least_unscreened_plasma_energy_over_polarisations_eV": 3.06, "polarisation_of_plasmon_and_onset": "along b", "lowest_plasmon_eV": 11.39, "interband_onset_eV": null, "reflectance_percent": {"450 nm": 55, "550 nm": 57, "633 nm": 55, "650 nm": 56}, "permittivity_at_633_nm": {"ε1": -2.7, "ε2": 18}, "interband_ε2": {"0.5 eV": 74, "0.75 eV": 53, "1 eV": 40, "1.25 eV": 25, "1.5 eV": 21, "2 eV": 18, "3 eV": 11, "5 eV": 5.3}, "plasmonic_quality_−ε1/ε2_at_633_nm": 0.15, "colour_CIELAB": {"L*": 80, "a*": -2, "b*": 2, "C*": 2}, "sunlight_absorbed_by_an_opaque_piece_percent": 37, "daylight_through_a_10_nm_film_percent": 25, "width_of_hyperbolic_range_eV": 0.0, "absorption_of_a_small_sphere_in_water_um2_per_um3": {"400 to 700 nm": 19, "700 to 1350 nm": 5.1}, "mean_interband_ε2_from_800_to_2500_nm": 40}, "structure": {"cell": {"a": 7.547, "b": 4.003, "c": 7.95}, "sites": [["Ca", "2e", 0.25, 0, 0.4017], ["Au", "2a", 0, 0, 0], ["Au", "2f", 0.25, 0.5, 0.1158], ["Au", "4j", 0.0567, 0.5, 0.6671], ["Ge", "2e", 0.25, 0, 0.7908]], "relaxed_in": "r²SCAN", "starting_structure": "a calculated one from the Alexandria database"}, "ground_state": {"method": "r²SCAN", "program": "dft", "energy_above_hull_meV_per_atom": 79, "magnetic_order": "none"}, "notes_on_the_results": {"notes": ["The free electrons' plasma energy is 4.28 eV (4.8 along a, 4.8 along b and 3.1 along c). The plasmon is given for light polarised along b, where the crystal conducts best. That polarisation's ε₁ first rises through zero at 5.10 eV, but with an ε₂ of 5.0 that is too damped to count as a plasmon. The lowest zero that is sharp, or has little loss, is the plasmon at 11.39 eV.", "For light polarised along b, the ε₂ of the transitions between bands is already over 1 at 0.3 eV, the lowest energy that is looked at, so no onset is given. A clear window, in which it stays under 1 just above the plasmon, is looked for only where the plasmon lies under 5 eV.", "At 633 nm, depending on the polarisation, it reflects 57% along a, 52% along b and 56% along c, a contrast of 5 points.", "The absorption of a small sphere of it in water has no strong, clear peak between 0.5 and 5 eV, but rises to 83 μm² per μm³ by 5 eV. The sphere's plasmon needs ε₁ near −3.5 and a small ε₂.", "From 0.75 eV to 1.70 eV, ε₁ is negative for one polarisation and positive for another, and that is the widest of several such stretches. But to count as hyperbolic it has to be larger in size than ε₂ in both, and no such range is 0.05 eV wide. Within that stretch it comes nearest at 0.92 eV, where ε is −39 + 69i along a, −35 + 47i along b and 8.3 + 35i along c."]}, "run_times": {"this_property": ["r²SCAN single point with independent-particle optics (12 atoms, 270 k-points, 135-point k-mesh for the optics, 182 bands, k·p interpolation between the k-points): 4.9 min on 4 vCPUs (Intel Xeon)."]}}